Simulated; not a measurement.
{"formula": "EuBi2O4Cl", "space_group": "P4/mmm", "property": "Bader charges", "method": {"name": "r²SCAN, with Bader's analysis of the density", "program": "our DFT code", "known_error": "In our tests on over 100 crystals, our DFT code's and VASP's mean charges of an element differed by 0.01 e in the median, and by about 0.3 e at most, in perchlorates, where our DFT code's match a calculation with all the electrons."}, "notes": ["A Bader charge is not an oxidation state: in a salt it's usually smaller, and in an alloy it also counts how the atoms share the space.", "Our own script averages the atoms' charges, and gives any maximum of the density on a bond between two like atoms of a non-metal or metalloid to those atoms.", "The values leave out spin–orbit coupling.", "The remaining notes are on the crystal's structure and ground state.", "r²SCAN puts Eu's filled 4f levels too high, which narrows the gap of a compound of divalent Eu or closes it, and its volume can be 5% too small. It also binds trivalent Eu too weakly, by about 0.6 eV for each Eu atom beyond its usual error, in our test against measurement.", "Beside the open 4f shell of trivalent Ce, Eu or Yb, the gap in r²SCAN usually opens at the 4f levels, and was 4 to 8 times too narrow in our tests on five oxides.", "r²SCAN can choose the wrong magnetic order, or give one to a crystal that really has none."], "caution": "The crystal's structure or ground state is in some doubt; see the notes after the results.", "structure": {"cell": {"a": 3.891, "c": 9.032}, "sites": [["Eu", "1a", 0, 0, 0], ["Bi", "2h", 0.5, 0.5, 0.2794], ["O", "4i", 0, 0.5, 0.1583], ["Cl", "1b", 0, 0, 0.5]], "relaxed_in": "r²SCAN", "starting_structure": "a measured one from the Crystallography Open Database"}, "values": {"mean_charges_e": {"Eu": 2.12, "Bi": 1.89, "O": -1.28, "Cl": -0.78}, "mean_basin_volumes_Å3": {"Eu": 14.5, "Bi": 20.1, "O": 13.3, "Cl": 28.8}}, "ground_state": {"method": "r²SCAN", "program": "our DFT code", "energy_above_hull_meV_per_atom": 0, "magnetic_order": "antiferromagnetic"}, "notes_on_the_results": {"notes": ["The remaining notes are on the crystal's structure and ground state.", "Its Eu has a moment of about 6 μB, which marks it as trivalent, or nearly so. The real trivalent ion has no moment in its ground state, since its orbital moment, which is left out here, cancels its spin. r²SCAN also puts its one empty majority-spin 4f level at or just above the Fermi level, which closes any real gap or makes it far too narrow."]}, "run_times": {"this_property": ["Our DFT code, r²SCAN single point with Bader charges (16 atoms, 150 k-points, spin-polarised): 14 s on 16 vCPUs (AMD EPYC)."]}}